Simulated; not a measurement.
{"formula": "BaAuZn11", "space_group": "C2/m", "property": "plasma frequency and Fermi velocity", "method": {"name": "r²SCAN", "program": "The DFT code and BoltzTraP2 26.3.1", "known_error": "In our tests on 28 metals, its plasma frequencies missed the measured ones by 13% in the median and were mostly too high, most of all in the magnets Fe and FeSn, at 1.7 and 2.6 times the measured."}, "notes": ["BoltzTraP2 interpolated the bands from 5990 irreducible k-points. The sums over the Fermi surface are at 300 K, without spin–orbit coupling. The plasma frequency is Drude's, unscreened. All electrons are taken to have one mean free path λ, which isn't calculated. Correlations that make electrons heavier are left out."], "values": {"plasma_frequency_eV": 5.18, "rms_fermi_velocity_1e5_m_per_s": 7.36, "resistivity_times_mean_free_path_1e-16_ohm_m2": 14.7, "lowest_plasma_frequency_eV": 4.08, "highest_plasma_frequency_eV": 6.3, "resistivity_times_mean_free_path_along_best_axis_1e-16_ohm_m2": 11.0, "resistivity_times_mean_free_path_along_worst_axis_1e-16_ohm_m2": 20.8}, "structure": {"cell": {"a": 5.142, "b": 13.23, "c": 6.965, "beta": 111.04}, "sites": [["Ba", "2a", 0, 0, 0], ["Au", "2d", 0, 0.5, 0.5], ["Zn", "2c", 0, 0, 0.5], ["Zn", "4e", 0.25, 0.25, 0], ["Zn", "8j", 0.1199, 0.3751, 0.2425], ["Zn", "8j", 0.1659, 0.1802, 0.3586]], "relaxed_in": "r²SCAN", "starting_structure": "a calculated one from the Alexandria database"}, "ground_state": {"method": "r²SCAN", "program": "dft", "energy_above_hull_meV_per_atom": 113, "magnetic_order": "none"}, "notes_on_the_results": {"notes": ["The plasma frequency is 6.30 eV at 9° from a, 4.91 at 9° from the normal to the ab plane and 4.08 along b, with a root mean square of 5.18. On their own k-mesh, these sums have 0.32 states per eV and atom at the Fermi level.", "The resistivity times λ is 11.0 × 10⁻¹⁶ Ω m² at 9° from a, 15.5 at 9° from the normal to the ab plane and 20.8 along b, with a harmonic mean of 14.7."]}, "run_times": {"this_property": ["r²SCAN single point with band energies, 11 runs (13 atoms, 240 k-points): from 24 s (bands at 296 k-points) to 2.0 min (bands at 1,997 k-points) on 16 vCPUs (Intel Xeon), summing to 11 min.", "BoltzTraP2, band interpolation and Boltzmann transport, 4 runs (13 atoms, 6 bands): from 7 s (114 irreducible k-points) to 25 s (2,051 irreducible k-points) on 4 vCPUs (Intel Xeon), summing to 53 s.", "BoltzTraP2, band interpolation and Boltzmann transport (13 atoms, 6 bands, 5,990 irreducible k-points): 85 s on 32 vCPUs (Intel Xeon).", "Together these used 3.7 vCPU-hours."]}}